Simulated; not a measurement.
{"formula": "Na2TiGeO5", "space_group": "P4/nmm", "property": "relaxed structure and formation energy", "method": {"name": "r²SCAN", "program": "dft", "known_error": "On oxides and halides in our tests, it missed measured formation enthalpies by 0.07 eV per atom and volumes by 1% on average. Its competing phases and elements may have used any of our builds. Put on one zero, their energies agreed within 0.13 meV per atom in nine of ten, but about one magnetic run in fifty ended in another state."}, "notes": ["A learned potential took the relaxation's first steps, and DFT finished it. No distortion of lower symmetry was looked for, except any that an order of spins or orbitals brings, so the crystal may be unstable against one.", "The hull is built from a list of measured and predicted phases of these elements, in the same method. Most of those were relaxed by a learned potential and then loosely by DFT, which in a few left the potential's cell as it was.", "In our tests the cohesive energies of 22 transition metals missed by 0.4 eV per atom on average, and a compound carries its elements' errors in proportion.", "A label such as O1 counts that element's sites, in the structure's order.", "The formation energy is relative to bcc Na, ω-Ti (lower in r²SCAN than its usual form), diamond Ge and O₂ molecules.", "Our list of phases has no other structure of this formula, so none was compared.", "In a wide-gap oxide of Ti, V, Nb, Ta, Mo or W, the gap in r²SCAN is typically 0 to 15% below the measured edge of absorption, by our tests."], "structure": {"origin_choice": 2, "cell": {"a": 6.643, "c": 5.139}, "sites": [["Na", "4d", 0, 0, 0], ["Ti", "2c", 0.25, 0.25, 0.4272], ["Ge", "2b", 0.75, 0.25, 0.5], ["O", "2c", 0.25, 0.25, 0.7591], ["O", "8i", 0.25, 0.534, 0.3047]], "relaxed_in": "r²SCAN", "before_relaxation": {"source": "a measured one from the Crystallography Open Database", "space_group": "P4/nmm", "origin_choice": 2, "cell": {"a": 6.658, "c": 5.161}, "sites": [["Na", "4d", 0, 0, 0], ["Ti", "2c", 0.25, 0.25, 0.4257], ["Ge", "2b", 0.75, 0.25, 0.5], ["O", "2c", 0.25, 0.25, 0.7568], ["O", "8i", 0.25, 0.5346, 0.3062]]}}, "values": {"formation_energy_eV_per_atom": -2.438, "energy_above_hull_meV_per_atom": 0, "cohesive_energy_eV_per_atom": 5.21, "band_gap_eV": 3.86, "gap_is_direct": false, "least_direct_gap_eV": 4.0, "density_g_per_cm3": 3.61, "volume_Å3_per_atom": 12.6, "magnetic_order": "none", "dimensions_of_bonding": 3, "is_polar": false, "nearest_neighbours_Å": {"Ti–O": 1.71, "Ge–O": 1.75, "Na–O": 2.29}, "neighbours": {"Na": "6 O (4 at 2.29 and 2 at 2.65 Å) [NaO₆ octahedron, uneven bonds, angles 71 to 109°]", "Ti": "5 O (1 at 1.71 and 4 at 1.99 Å) [TiO₅ square pyramid]", "Ge": "4 O at 1.75 Å [GeO₄ tetrahedron]", "O1": "1 Ti at 1.71 Å and 4 Na at 2.65 Å", "O2": "1 Ge at 1.75 Å, 1 Ti at 1.99 Å (Ge–O–Ti 127°) and 2 Na at 2.29 Å"}, "shortest_distances_of_other_pairs_Å": {"Na–Ti": 3.21, "Na–Na": 3.32, "Ti–Ge": 3.34, "Na–Ge": 3.48}, "lowest_mixture_of_other_formulas": [{"formula": "Na2GeO3", "space_group": "Cmc2_1", "share_of_atoms": 0.37, "formation_energy_eV_per_atom": -1.948, "structure_is_from": "the Materials Project"}, {"formula": "Na2Ti2Ge2O9", "space_group": "Pbcn", "share_of_atoms": 0.37, "formation_energy_eV_per_atom": -2.513, "structure_is_by_analogy": true}, {"formula": "Na4Ti5O12", "space_group": "P-3", "share_of_atoms": 0.259, "formation_energy_eV_per_atom": -2.984, "structure_is_from": "the Materials Project"}], "energy_above_that_mixture_meV_per_atom": -12}, "measured": ["Measured at an unlisted temperature: a = 6.658 Å and c = 5.161 Å (Якубович et al., Kristallografiya 45, 635, 2000; COD 1526989). The relaxed volume is 0.9% smaller. In the measured cell, the relaxed fractional coordinates put every atom within 0.02 Å of its measured place.", "Measured: density 3.56 g/cm³ (single crystal, X-ray density, X-ray diffraction).", "Measured: volume 13.74 Å³/atom (diffraction).", "Measured: volume 12.71 Å³/atom (diffraction)."], "notes_on_the_results": {"notes": ["Through its 6 O, Na shares edges with 4 Na and 2 Ti, and corners with 2 Na (Na–O–Na 124°), 2 Ti and 4 Ge. Through its 5 O, Ti shares edges with 4 Na, and corners with 4 Na and 4 Ge. Through its 4 O, Ge shares corners with 8 Na and 4 Ti.", "The relaxed crystal is itself among the listed phases, one from the Materials Project, and the Materials Project or the COD lists a sample in its space group.", "No moments survive from a start with parallel spins.", "The band gap is indirect, from Z to M. The least direct gap lies at Z."]}, "run_times": {"relaxation_and_ground_state": ["r²SCAN single point, 2 runs (18 atoms): 13 s (48 k-points, spin-polarised) and 13 s (160 k-points) on 4 vCPUs (AMD EPYC).", "r²SCAN relaxation (18 atoms, 48 k-points, 5 steps): 16 s on 4 vCPUs (AMD EPYC).", "r²SCAN single point with band energies (18 atoms, 48 k-points, bands at 54 k-points): 6 s on 16 vCPUs (AMD EPYC).", "r²SCAN single point with band energies, 2 runs (18 atoms, 48 k-points): 9 s (bands at 12 k-points) and 12 s (bands at 19 k-points) on 4 vCPUs (AMD EPYC).", "Together these used 5.8 vCPU-minutes."]}}